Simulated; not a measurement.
{"formula": "K3B6O10Br", "space_group": "R3m", "property": "a U for most anions' p and metals' d shells, and the gap", "method": {"name": "ACBN0, starting from the crystal as relaxed in r²SCAN", "program": "Octopus 16.4; Quantum ESPRESSO 7.5", "run_in": "PBEsol+U by ACBN0", "as_run": ["Octopus calculated a U, less its J, for each shell below, from its own orbitals and occupations by ACBN0, self-consistently in PBEsol, without spin or spin–orbit coupling and with no atom moved."], "by_quantity": ["band gap: PBEsol with ACBN0's U's"], "in_general": "ACBN0 gives most anions' p shells and most metals' filled or filling d shells a U, from their Hartree–Fock energy, self-consistently in PBEsol without spin–orbit coupling. Its orbitals aren't orthogonalised, which can change gaps by 1 eV. A magnet starts from its ground state's order, and its orbitals' states aren't searched. On 67 crystals, four magnetic, our tests missed measured gaps by 0.5 eV on average, and by up to 2.4. Octopus calculates the U's and the bands, and Quantum ESPRESSO checks the gap with the same U's. Our own scripts read the gaps from them."}, "notes": ["Octopus calculated a U, less its J, for each shell below, from its own orbitals and occupations by ACBN0, self-consistently in PBEsol, without spin or spin–orbit coupling and with no atom moved.", "The band edges were sought on the k-mesh, and at the ground state's own edges and nearest valleys."], "structure": {"cell": {"a": 10.114, "c": 8.859}, "sites": [["K", "9b", 0.1527, 0.8473, 0], ["B", "9b", 0.1501, 0.8499, 0.5538], ["B", "9b", 0.2461, 0.7539, 0.3359], ["O", "3a", 0, 0, 0.6624], ["O", "9b", 0.2222, 0.7778, 0.4928], ["O", "18c", 0.1002, 0.4328, 0.2572], ["Br", "3a", 0, 0, 0.2205]], "relaxed_in": "r²SCAN", "starting_structure": "a measured one from the Crystallography Open Database"}, "values": {"band_gap_by_ACBN0_in_eV": 7.47, "mean_U_of_the_most_electronegative_anion's_p_shell_by_ACBN0_in_eV": 7.5}, "notes_on_the_results": {"notes": ["Hubbard U: Br 4p 5.16, O1 2p 7.18, O2 2p 7.68 and O3 2p 7.40 eV. No other shell gets one. A state counts towards a U by its share on that shell, so the U is smaller, often by half, where the shell's band mixes with another.", "Band gap: those U's give 7.47 eV (Quantum ESPRESSO, which checks it, gives 7.47 eV). It is direct. In plain PBEsol, on the same structure, the gap is 5.21 eV."]}, "run_times": {"this_calculation": ["Octopus, PBEsol ACBN0 self-consistent DFT+U ground state with a second run without U (20 atoms, 2×2×2 k-mesh, 40×40×40 real-space grid): 9.6 min on 16 vCPUs (Intel Xeon)."]}}